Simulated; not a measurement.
{"formula": "BiSbSe3", "space_group": "Pnma", "property": "point defect", "of": {"defect": "interstitial H"}, "method": {"name": "DD-RSH-CAM supercell at one k-point, with the atoms held where r²SCAN+rVV10 left them after a search in PBEsol, and corrected for its size", "program": "VASP 6.6.1, with our DFT code for the band gap and the permittivities, and pydefect 0.10.1 for the correction", "known_error": "Hydrogen's levels were 0.13 eV from measured ones on average in eight semiconductors."}, "notes": ["Charges from +1 to −1 were calculated, in a supercell of 60 atoms whose images lie 11.6 Å apart. There, at one mean-value k-point, away from Γ, VASP relaxed eleven defect structures with PBEsol, and then, with r²SCAN+rVV10, the best at each charge that the defect held. A relaxation stops, often at its first step in the second functional, once it is predicted to gain under 4 meV more in the first or 8 meV in the second, and that gain is counted. One that runs out of steps may have up to 50 meV left. The size correction (after Kumagai and Oba) uses a static permittivity of 16 to 128 by axis.", "Only its likeliest places were calculated, so a lower one may have been missed. Only the nearest neighbours are listed, so longer bonds may be left out.", "The remaining notes are on the crystal's structure and ground state.", "The ground state's band edges weren't searched for again with spin–orbit coupling, so its gap with that may be too wide. The ground state's two gaps alone don't show whether spin–orbit coupling has inverted the bands.", "Without spin–orbit coupling, the gap in r²SCAN+rVV10 of a compound of Pb, Bi or Po can be far wider than the real one, as it is in PbTe and Bi₂Te₃.", "With spin–orbit coupling a gap in r²SCAN+rVV10 is usually too narrow, unless the bands are inverted, so it needn't be nearer the real one than the gap without."], "caution": "Some of these results are doubtful; see the notes after them.", "values": {"host_band_gap_eV": 1.27, "stable_charges": [1, -1], "further_charges_may_be_stable": true, "transition_levels": [{"charges": "+1/-1", "above_valence_band_eV": 1.19, "below_conduction_band_eV": 0.08}]}, "structure": {"cell": {"a": 11.902, "b": 4.065, "c": 11.578}, "sites": [["Bi", "4c", 0.0098, 0.25, 0.1671], ["Sb", "4c", 0.3517, 0.25, 0.9546], ["Se", "4c", 0.0543, 0.25, 0.6293], ["Se", "4c", 0.2105, 0.25, 0.3049], ["Se", "4c", 0.3728, 0.25, 0.5556]], "relaxed_in": "r²SCAN+rVV10", "starting_structure": "a calculated one from the Materials Project"}, "ground_state": {"method": "r²SCAN+rVV10", "program": "our DFT code", "energy_above_hull_meV_per_atom": 5, "magnetic_order": "none"}, "notes_on_the_results": {"notes": ["VASP then ran DD-RSH-CAM on two of the defect's structures and on the perfect cell, with the atoms held. Those are the states that were stable in r²SCAN or might become so, and the hybrid hasn't tested any other charge. The valence-band top is the perfect cell's highest level, moved by r²SCAN's step from its k-point to the true top, and the gap of 1.3 eV is DD-RSH-CAM's by our DFT code. These values leave out spin–orbit coupling, which narrows the ground state's gap by 0.29 eV. DD-RSH-CAM's share of exact exchange falls from 100% at short range to 7% at long range, which is the inverse of the crystal's electronic permittivity, and is half way between at 0.4 Å.", "As the Fermi level rises through the gap, the defect's charge goes from +1 to −1. (+1/−1) lies 1.19 eV above the valence-band top and 0.08 eV below the conduction-band bottom. It takes more than one electron at once, but there the charge 0 lies 0.08 eV higher by a hydrogen-like estimate, so near that a negative U isn't shown.", "Counting from the valence-band top, the study from r²SCAN+rVV10's energies, in HSE06's gap of 1.3 eV, has (+1/−1) at 1.07 eV. That puts (+1/−1) 0.26 eV below HSE06's conduction-band bottom.", "At a charge of +1, it has 1 Se at 1.50 Å. At a charge of −1, it has 2 Bi at 1.94 to 2.31 Å.", "The level (+1/−1) lies so near the conduction-band bottom that the charge −1 may not be stable."]}, "run_times": {"this_property": ["Our DFT code, r²SCAN DFPT permittivity and Born charges with their ground state (20 atoms, 40 k-points, further k-points of its own for the field's response): 8 s on one H100 GPU.", "Our DFT code, RPA@r²SCAN dielectric matrix at one q-point with its ground state (20 atoms, 2 k-points, 2,337 empty bands, 100 eV screening cutoff): 74 s on 16 vCPUs (AMD EPYC).", "Our DFT code, DD-RSH-CAM single point (20 atoms, 32 k-points): 4.2 min on 32 vCPUs (AMD EPYC).", "Our DFT code, DD-RSH-CAM's screened stand-in single point with band energies (20 atoms, 32 k-points, bands at 3 k-points): 5.6 min on 32 vCPUs (AMD EPYC).", "Our DFT code, r²SCAN single point (20 atoms, 20 k-points): 20 s on 4 vCPUs (Intel Xeon 6975P-C).", "Our DFT code, r²SCAN single point (20 atoms, 84 k-points): 15 s on 16 vCPUs (AMD EPYC).", "Our DFT code, r²SCAN single point with band energies, 3 runs (20 atoms, 20 k-points): from 13 s (bands at 22 k-points) to 21 s (bands at 54 k-points) on 16 vCPUs (AMD EPYC), summing to 50 s.", "Our DFT code, r²SCAN single point with band energies, 3 runs (20 atoms): from 18 s (20 k-points, bands at 10 k-points) to 28 s (32 k-points, bands at 4 k-points) on 4 vCPUs, summing to 72 s.", "Our DFT code, HSE06 single point with band energies (20 atoms, 32 k-points, bands at 3 k-points): 4.4 min on 32 vCPUs (AMD EPYC).", "Our DFT code, r²SCAN DFPT Γ-point phonons, permittivity and Born charges with their ground state (20 atoms, 40 k-points, further k-points of its own for the field's response): 49 min on 4 vCPUs (AMD EPYC 7R43).", "pydefect, finite-size charge corrections, 13 runs: 2 to 4 s each on 4 vCPUs (AMD EPYC), summing to 39 s.", "Its runs, timed or not, include those on the perfect crystal, and the semilocal search for the defect's structures."]}}